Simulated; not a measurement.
{"formula": "GdAl", "space_group": "Pbcm", "property": "surface energy and work function", "of": {"face": "(0 1 0)", "termination": "Gd, with Al at 0.94 Å beneath it as cut"}, "method": {"name": "r²SCAN on a slab", "program": "dft", "known_error": "In our r²SCAN tests on four faces of Fe and Ni, work functions were 0.25 to 1.0 eV too low, and Fe's mean surface energy matched measurement; other magnets' are untested."}, "notes": ["The slab was started in the crystal's magnetic order, and no other was tried at the face.", "The surface stress is rough: in our test on one face of a metal, it went from 0.8 to 1.9 N/m with the mesh and the thickness.", "The moments are sizes, for each element's outermost atoms, however deep those lie. Each is within a sphere whose radius is about 0.4 of its atom's shortest bond, so a change in that bond at the face changes the value by that alone.", "The cut breaks 29.9 Gd–Al (3.10 to 3.44 Å) and 12.0 Gd–Gd (3.40 to 3.44 Å) bonds per nm², for the two new faces together.", "The slab is bare and stoichiometric. A learned potential (PET-OMat, with Tb for Gd) chose its cut and starting positions, from which r²SCAN relaxed it. A reconstruction may have been missed, and no other thickness was tried.", "The remaining notes are on the crystal's structure and ground state.", "r²SCAN can choose the wrong magnetic order in a metal."], "caution": "The crystal's structure or ground state is in some doubt; see the notes after the results.", "structure": {"cell": {"a": 5.93, "b": 11.573, "c": 5.637}, "sites": [["Gd", "4d", 0.1087, 0.1672, 0.25], ["Gd", "4d", 0.3442, 0.4811, 0.25], ["Al", "4c", 0.5873, 0.25, 0], ["Al", "4d", 0.1557, 0.9002, 0.25]], "relaxed_in": "r²SCAN", "starting_structure": "a calculated one from the Open Quantum Materials Database", "slab": {"atoms": 16, "thickness_A": 11.6, "surface_cell": {"a": 5.64, "b": 5.93, "gamma": 90.0}}}, "values": {"surface_energy_J_per_m2": 1.23, "work_function_eV": 3.01, "tensile_surface_stress_averaged_over_directions_N_per_m": 1.0, "outer_atoms_move_out_from_slab_middle_A": {"Gd": -0.26}, "moment_within_spheres_of_topmost_atoms_μB": {"Gd": 7.46}, "their_moment_within_spheres_in_the_crystal_μB": {"Gd": 7.34}}, "ground_state": {"method": "r²SCAN", "program": "dft", "energy_above_hull_meV_per_atom": 26, "magnetic_order": "ferromagnetic", "kind_of_order_is_decided_in_this_method": false}, "notes_on_the_results": {"notes": ["The remaining notes are on the crystal's structure and ground state.", "The magnetic order is undecided, since the lowest states are too close to rank with confidence."]}, "run_times": {"this_property": ["The learned potential PET-OMat, first guess at the structure, which DFT may not use (16 atoms): 9 s on 4 vCPUs (Intel Xeon).", "The learned potential PET-OMat, screening and relaxations of candidate slabs, 3 runs (at most 96 atoms): from 52 s (1 face) to 3.7 min (15 faces) on 16 vCPUs (AMD EPYC), summing to 5.7 min.", "r²SCAN relaxation in a fixed cell, 4 runs (spin-polarised, cell with vacuum): from 41 s (16 atoms, 49 k-points, 5 steps) to 92 s (32 atoms, 21 k-points, 5 steps) on 16 vCPUs (AMD EPYC), summing to 4.9 min.", "r²SCAN single point, 7 runs (spin-polarised): from 47 s (16 atoms, 100 k-points, cell with vacuum) to 1.9 min (16 atoms, 650 k-points) on 16 vCPUs (AMD EPYC), summing to 8.9 min.", "Together these used 5.2 vCPU-hours.", "These runs were for 4 cuts of its faces together."]}}